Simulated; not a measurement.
{"formula": "C6H8N2O2", "space_group": "P2_1/c", "property": "electric field gradients and quadrupole couplings", "method": {"name": "r²SCAN+rVV10", "program": "dft", "known_error": "In our tests on 74 crystals, 83 quadrupole couplings of various elements lay typically 10% from the measured ones, and within 25% four times in five, though small ones can be far off."}, "notes": ["The gradients are for atoms at rest. Vzz is the tensor's principal value of largest size. A coupling is the size of eQVzz/h, for the isotope's tabulated quadrupole moment Q (Stone, IAEA, INDC(NDS)-0833, 2021). A site's number counts its element's sites in the structure's order.", "Our tests had no ²H, and no ¹⁴N in a molecule. Where water or a CH₃, NH₃ or NH₄ group turns, a measured coupling is an average, and can be far smaller.", "The remaining notes are on the crystal's structure and ground state.", "In a crystal of molecules, the gap in r²SCAN+rVV10 was typically 35 to 45% narrower than by G₀W₀ in our tests."], "caution": "The crystal's structure or ground state is in some doubt; see the notes after the results.", "structure": {"cell": {"a": 3.888, "b": 8.848, "c": 8.866, "beta": 101.55}, "sites": [["C", "4e", 0.0715, 0.1523, 0.0071], ["C", "4e", 0.1512, 0.1845, 0.521], ["C", "4e", 0.1836, 0.5924, 0.607], ["H", "4e", 0.0151, 0.6234, 0.0725], ["H", "4e", 0.1099, 0.142, 0.6319], ["H", "4e", 0.3402, 0.6637, 0.694], ["H", "4e", 0.4258, 0.1627, 0.5173], ["O", "4e", 0.4962, 0.6099, 0.2777], ["N", "4e", 0.2592, 0.0575, 0.1154]], "relaxed_in": "r²SCAN+rVV10", "starting_structure": "a measured one from the Crystallography Open Database"}, "values": {"sites": {"C1": {"Vzz_1e21_V_per_m2": -2.57, "asymmetry": 0.15}, "C2": {"Vzz_1e21_V_per_m2": 1.28, "asymmetry": 0.51}, "C3": {"Vzz_1e21_V_per_m2": -2.58, "asymmetry": 0.04}, "H1": {"Vzz_1e21_V_per_m2": 2.74, "asymmetry": 0.05, "isotope": "2H", "quadrupole_coupling_size_MHz": 0.19, "highest_NQR_line_MHz": 0.145}, "H2": {"Vzz_1e21_V_per_m2": 2.76, "asymmetry": 0.03, "isotope": "2H", "quadrupole_coupling_size_MHz": 0.19, "highest_NQR_line_MHz": 0.144}, "H3": {"Vzz_1e21_V_per_m2": 2.64, "asymmetry": 0.09, "isotope": "2H", "quadrupole_coupling_size_MHz": 0.182, "highest_NQR_line_MHz": 0.141}, "H4": {"Vzz_1e21_V_per_m2": 2.81, "asymmetry": 0.04, "isotope": "2H", "quadrupole_coupling_size_MHz": 0.194, "highest_NQR_line_MHz": 0.148}, "O": {"Vzz_1e21_V_per_m2": 25.2, "asymmetry": 0.55, "isotope": "17O", "quadrupole_coupling_size_MHz": 15.6, "highest_NQR_line_MHz": 4.44}, "N": {"Vzz_1e21_V_per_m2": 3.53, "asymmetry": 0.38, "Vzz_axis": "towards a neighbouring O", "isotope": "14N", "quadrupole_coupling_size_MHz": 1.75, "highest_NQR_line_MHz": 1.48}}}, "ground_state": {"method": "r²SCAN+rVV10", "program": "dft", "energy_above_hull_meV_per_atom": 370, "magnetic_order": "none"}, "notes_on_the_results": {"notes": ["By Löwdin's projections, N's p orbital along the axis of Vzz holds 1.03 electrons, and the two across it 1.26 each on average. These counts move charge from anions to cations, so they compare only between sites with like neighbours, and to about 0.03 electron. In our tests such counts followed large changes of a gradient, but not always those of about 10%.", "The remaining notes are on the crystal's structure and ground state.", "Another structure of this formula, a measured one (COD 7052009) in space group P-1, made of separate C₆H₈O₂N₂ molecules whose atoms are bonded differently, lies 255 meV per atom below the crystal."]}, "run_times": {"this_property": ["r²SCAN+rVV10 single point with electric field gradients (36 atoms, 144 k-points): 10 s on 16 vCPUs (AMD EPYC).", "r²SCAN+rVV10 single point (36 atoms, 144 k-points): 17 s on 16 vCPUs (AMD EPYC).", "Together these used 7.2 vCPU-minutes."]}}